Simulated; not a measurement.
{"formula": "TiNi", "space_group": "Pm-3m", "property": "the elastic constants, and the bulk, shear and Young's moduli, in a hybrid", "method": {"name": "small strains in a hybrid, starting from the crystal as relaxed in r²SCAN0", "program": "dft", "run_in": "r²SCAN0", "in_general": "The crystal is strained slightly along each independent direction, in the hybrid that relaxed it and its own magnetic order. Each cell's atoms are relaxed on a coarse k-mesh, and r²SCAN's change of stress on a fine one corrects for that, except in a magnetic or correlated insulator, or where a strain nearly closes r²SCAN's gap. The moduli are Hill's means at 0 K. The DFT code relaxes the crystal and each strained cell's atoms, and gives the stresses. Our own scripts combine them and fit the constants.", "caveats": ["Those differ slightly, which adds to the error of any difference between the runs, and can by itself fail a check."]}, "caution": "Some of these results are doubtful; see the notes after them.", "values": {"bulk_modulus_in_GPa": 155, "shear_modulus_in_GPa": 100, "Young's_modulus_in_GPa": 247}, "structure": {"cell": {"a": 3.026}, "sites": [["Ti", "1a", 0, 0, 0], ["Ni", "1b", 0.5, 0.5, 0.5]], "relaxed_in": "r²SCAN0", "starting_structure": "a calculated one from the Materials Project"}, "notes_on_the_results": {"notes": ["The DFT code strained the relaxed crystal in r²SCAN0. Its largest moment is 1.33 μB. Its stresses are corrected for a coarse k-mesh by runs of r²SCAN. r²SCAN has next to no gap there, so that correction is rough. With unscreened exchange a metal's shear constants may be further off. HSE06 is poor for d metals. In a magnetic alloy or element, r²SCAN0 has several states of the d orbitals, and one of lower symmetry may lie below this one. In our tests in HSE06 one did in four of eight such metals, by 0.04 to 0.21 eV per atom.", "Elastic constants in GPa (atoms relaxed under strains of about 2%): C₁₁ = 245, C₁₂ = 109, C₄₄ = 130.", "A polycrystal, by Hill's mean: bulk modulus 155 GPa, shear modulus 100 GPa, Young's modulus 247 GPa, Poisson's ratio 0.23.", "With 2,000 k-points on the coarse mesh in place of 1,458, the bulk and shear moduli are 152 and 98.6 GPa, and single strains' stiffnesses move by up to 5%.", "Held at the hybrid's lattice and not its own, and with its atoms relaxed, r²SCAN gives a bulk modulus of 149 GPa and a shear modulus of 32.8 GPa."], "on_the_method": {"caveats": ["The DFT code strained the relaxed crystal in r²SCAN0. Its largest moment is 1.33 μB. Its stresses are corrected for a coarse k-mesh by runs of r²SCAN.", "With 2,000 k-points on the coarse mesh in place of 1,458, the bulk and shear moduli are 152 and 98.6 GPa, and single strains' stiffnesses move by up to 5%.", "r²SCAN has next to no gap there, so that correction is rough. With unscreened exchange a metal's shear constants may be further off. HSE06 is poor for d metals. In a magnetic alloy or element, r²SCAN0 has several states of the d orbitals, and one of lower symmetry may lie below this one. In our tests in HSE06 one did in four of eight such metals, by 0.04 to 0.21 eV per atom."]}}, "run_times": {"this_calculation": ["r²SCAN relaxation in a fixed cell for the elastic constants, 6 runs (2 atoms, 27×27×27 k-mesh, spin-polarised, 1 step): 16 s to 1.7 min each on 16 vCPUs, summing to 6.5 min.", "r²SCAN0 relaxation in a fixed cell for the elastic constants, 3 runs (2 atoms, 1,458 k-points, spin-polarised, 1 step): 2.0 to 6.3 min each on 16 vCPUs, summing to 13 min.", "r²SCAN single point for the elastic constants, 10 runs (2 atoms, spin-polarised): from 6 s (1,458 k-points) to 17 s (2,000 k-points) on 4 vCPUs (AMD EPYC), summing to 2.0 min.", "r²SCAN single point for the elastic constants, 2 runs (2 atoms, 27×27×27 k-mesh, spin-polarised): 52 to 63 s each on 4 vCPUs (AMD EPYC).", "r²SCAN single point for the elastic constants, 4 runs (2 atoms, 27×27×27 k-mesh, spin-polarised): 44 s to 4.3 min each on 16 vCPUs, summing to 7.5 min.", "r²SCAN single point for the elastic constants, with its SCF unconverged (2 atoms, 27×27×27 k-mesh, spin-polarised): 3.4 min on 16 vCPUs (Intel Xeon).", "r²SCAN0 single point for the elastic constants, 2 runs (2 atoms, 2,000 k-points, spin-polarised): 3.4 to 5.8 min each on 16 vCPUs.", "Together these used 11 vCPU-hours."]}}